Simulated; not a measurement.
{"pair": "Sc–Co", "atomic_numbers": [21, 27], "series": ["Short-range repulsion between Sc and another atom", "Short-range repulsion between Co and another atom"], "about": "The energy of two neutral atoms as they're pushed together, over that of the separate atoms in the same method. It sets how an ion scatters and slows in plasma etching, sputtering and implantation. Each value is that of the lowest electronic state found with the nuclei at rest. A real collision can be too fast to stay in that state, and can eject electrons, and in a solid the neighbours change the last few eV.", "method": "All-electron calculations in PySCF, spin-unrestricted, with scalar relativity (spin-free X2C), Gaussian nuclei, density fitting and no spin–orbit coupling. The basis is Dyall's uncontracted all-electron triple-zeta one, to which we added even-tempered diffuse functions, and d and f functions in its gaps. It has no counterpoise correction. Of the functionals, r²SCAN is the main one, and only ωB97M-V has a term for dispersion.", "search": "At each distance r²SCAN searched the spins and the numbers of filled σ, π, δ and φ orbitals, in the like double-zeta basis, with real orbitals and the symmetry C2v. It moved one electron at a time, tried the neighbouring distances' configurations and orbitals, and tried opposite spins on the two atoms. The other methods ranked up to twelve of its configurations within 2 eV of its lowest, in that basis. Its own lowest few and each of theirs were then run in the triple-zeta basis, where each method gives its lowest. They all start from r²SCAN's orbitals, so they can miss a state that it puts higher or lacks, as where Hartree–Fock would part the two spins further, or slide into another of the same symmetry. No solution's stability was tested, so one may be a saddle point, and too high. For each free atom, up to eight within 2 eV were run in every method. A d-block atom was also run from every high-spin filling of its s and d orbitals, and of their hybrids. Under about 100 eV, Hartree–Fock then made a like search of its own for the pair, and gives the lower of its two results. MP2 and CCSD(T) weren't run on that search's states.", "correlated_methods": "CCSD(T) is unrestricted MP2 in the triple-zeta basis, plus the difference between CCSD(T) and MP2 in the double-zeta one, without its highest empty orbitals. For the pair it's the lowest over the configurations that are lowest in r²SCAN, ωB97M-V or MP2. A run with an amplitude over 0.6 has broken down, and isn't counted, for the pair or for an atom. CCSD(T) also needs the same Hartree–Fock determinant in both bases. So under 100 eV it isn't given where a jump in the difference between their MP2 correlation energies suggests otherwise, as at about 0.2% of points. MP2 and CCSD(T) correlate the outer 36 of the 48 electrons, and are given only at distances where a gap still lies between those and the rest. In MP2 tests of four heavy pairs that freeze shallow shells, that raised the repulsion by up to 4% at 20 to 110 eV, and by up to 16% at a few eV.", "formulas": "ZBL, Kr–C and Molière aren't calculations of this pair. They're the general screened Coulomb formulas that simulators of sputtering and implantation use, with the last two on Firsov's screening length, as in SDTrimSP's manual (Mutzke et al., report IPP 2019-02).", "numerical_checks": "A sample of 89 pairs was searched again, about twice as widely. Atoms with open d shells are the hardest to search, and there is one such atom in 39 of those pairs, and two in 14. Of the sample's 1845 distances, the second search was over 0.05 eV lower at 5 (at worst by 0.08 eV, for Mg–La at 2.2 Å, or 4% of its energy of 2.11 eV), and the first at 4 (at worst by 0.12 eV, for Br–Zr at 2 Å, or 7.1% of its energy of -1.67 eV). At 24 test geometries of 12 pairs, a much finer grid, exact integrals on the same density, and dropping fewer nearly dependent functions each moved r²SCAN's repulsion by at most 0.004 eV, and at most 0.7%.", "lab_check": "This sort of pair hasn't been checked against measurements, which we have only for pairs of noble gases. Pairs of noble gases missed our check against 26 curves of 14 pairs, which were fitted to the scattering of fast beams between 1954 and 1974, and mostly come from one review (Leonas, Sov. Phys. Usp. 15, 266 (1973)). At the middles of those curves, from 0.4 to 78 eV, r²SCAN's closest approach is off by a mean 5.4% (the mark was 5%, the signed mean is +3.7% and the worst 13%), CCSD(T)'s by 5.4% and the ZBL formula's by 9.7%. In its changes between pairs, of a mean 0.61 Å, r²SCAN is off by 21% (the mark was a third), with the right sign in 219 of the 222 over 0.1 Å.", "doubts": ["CCSD(T) puts the free Co atom's configuration that is lowest in r²SCAN 0.6 eV over another. So the two methods' curves end in unlike atoms, and r²SCAN's last few eV are less sure, as are the formulas' errors against them.", "Some of these results are doubtful; see the notes after them."], "free_atoms_in_r²SCAN": {"Sc": {"spin": 1, "highest_filled_level_eV": -3.69}, "Co": {"spin": 3, "highest_filled_level_eV": -4.22}}, "energies_eV": [{"distance_Å": 0.2, "r²SCAN": 10566.7, "LDA": 10546.5, "PBE0": 10563.0, "ωB97M-V": 10568.7, "Hartree–Fock": 10576.3, "MP2": 10570.4, "CCSD(T)": 10571.1, "ZBL": 10358.2, "Kr–C": 10434.5, "Molière": 10112.2}, {"distance_Å": 0.25, "r²SCAN": 6488.3, "LDA": 6471.0, "PBE0": 6485.1, "ωB97M-V": 6489.4, "Hartree–Fock": 6497.3, "MP2": 6490.1, "CCSD(T)": 6491.1, "ZBL": 6413.0, "Kr–C": 6537.9, "Molière": 6458.1}, {"distance_Å": 0.3, "r²SCAN": 4154.4, "LDA": 4140.6, "PBE0": 4152.0, "ωB97M-V": 4155.6, "Hartree–Fock": 4160.1, "MP2": 4155.0, "CCSD(T)": 4155.6, "ZBL": 4200.6, "Kr–C": 4333.9, "Molière": 4402.9}, {"distance_Å": 0.35, "r²SCAN": 2787.9, "LDA": 2776.2, "PBE0": 2786.1, "ωB97M-V": 2789.2, "Hartree–Fock": 2792.6, "MP2": 2788.3, "CCSD(T)": 2788.8, "ZBL": 2868.8, "Kr–C": 2989.5, "Molière": 3142.6}, {"distance_Å": 0.4, "r²SCAN": 1959.2, "LDA": 1949.3, "PBE0": 1957.9, "ωB97M-V": 1960.9, "Hartree–Fock": 1963.5, "MP2": 1960.0, "CCSD(T)": 1960.5, "ZBL": 2024.3, "Kr–C": 2125.2, "Molière": 2318.1}, {"distance_Å": 0.45, "r²SCAN": 1429.2, "LDA": 1420.8, "PBE0": 1428.5, "ωB97M-V": 1431.1, "Hartree–Fock": 1434.3, "MP2": 1430.1, "CCSD(T)": 1431.0, "ZBL": 1466.5, "Kr–C": 1547.4, "Molière": 1751.6}, {"distance_Å": 0.5, "r²SCAN": 1045.8, "LDA": 1038.5, "PBE0": 1045.5, "ωB97M-V": 1047.8, "Hartree–Fock": 1052.4, "MP2": 1046.5, "CCSD(T)": 1047.8, "ZBL": 1085.6, "Kr–C": 1149.2, "Molière": 1347.6}, {"distance_Å": 0.6, "r²SCAN": 534.9, "LDA": 529.1, "PBE0": 534.8, "ωB97M-V": 536.4, "Hartree–Fock": 541.2, "MP2": 534.1, "CCSD(T)": 535.9, "ZBL": 626.2, "Kr–C": 665.0, "Molière": 828.6}, {"distance_Å": 0.7, "r²SCAN": 283.4, "LDA": 278.9, "PBE0": 283.6, "ωB97M-V": 284.8, "Hartree–Fock": 289.5, "MP2": 282.3, "CCSD(T)": 284.4, "ZBL": 380.5, "Kr–C": 404.6, "Molière": 527.4}, {"distance_Å": 0.8, "r²SCAN": 157.8, "LDA": 153.9, "PBE0": 158.2, "ωB97M-V": 159.3, "Hartree–Fock": 164.8, "MP2": 156.4, "CCSD(T)": 159.0, "ZBL": 240.3, "Kr–C": 255.9, "Molière": 343.7}, {"distance_Å": 0.9, "r²SCAN": 90.99, "LDA": 87.42, "PBE0": 91.58, "ωB97M-V": 92.6, "Hartree–Fock": 99.13, "MP2": 89.06, "CCSD(T)": 92.4, "ZBL": 156.3, "Kr–C": 166.7, "Molière": 227.8}, {"distance_Å": 1.0, "r²SCAN": 52.46, "LDA": 49.03, "PBE0": 53.25, "ωB97M-V": 54.2, "Hartree–Fock": 61.72, "MP2": 49.82, "CCSD(T)": 54.01, "ZBL": 104.2, "Kr–C": 111.1, "Molière": 152.9}, {"distance_Å": 1.1, "r²SCAN": 28.96, "LDA": 25.62, "PBE0": 29.94, "ωB97M-V": 30.85, "Hartree–Fock": 39.03, "MP2": 25.49, "CCSD(T)": 30.55, "ZBL": 70.83, "Kr–C": 75.43, "Molière": 103.7}, {"distance_Å": 1.2, "r²SCAN": 14.59, "LDA": 11.31, "PBE0": 15.74, "ωB97M-V": 16.62, "Hartree–Fock": 25.19, "MP2": 10.28, "CCSD(T)": 16.14, "ZBL": 49.02, "Kr–C": 51.93, "Molière": 70.93}, {"distance_Å": 1.3, "r²SCAN": 6.086, "LDA": 2.881, "PBE0": 7.391, "ωB97M-V": 8.243, "Hartree–Fock": 17.09, "MP2": 1.036, "CCSD(T)": 7.564, "ZBL": 34.47, "Kr–C": 36.16, "Molière": 48.85}, {"distance_Å": 1.4, "r²SCAN": 1.302, "LDA": -1.838, "PBE0": 2.726, "ωB97M-V": 3.566, "Hartree–Fock": 12.66, "MP2": -4.341, "CCSD(T)": 2.698, "ZBL": 24.59, "Kr–C": 25.41, "Molière": 33.85}, {"distance_Å": 1.5, "r²SCAN": -1.22, "LDA": -4.298, "PBE0": 0.296, "ωB97M-V": 1.129, "Hartree–Fock": 10.19, "MP2": -7.179, "CCSD(T)": 0.096, "ZBL": 17.78, "Kr–C": 17.98, "Molière": 23.57}, {"distance_Å": 1.6, "r²SCAN": -2.419, "LDA": -5.439, "PBE0": -0.834, "ωB97M-V": -0.008, "Hartree–Fock": 8.177, "MP2": -8.181, "CCSD(T)": -1.159, "ZBL": 13.01, "Kr–C": 12.8, "Molière": 16.49}], "closest_approach": {"about": "The turning point of a head-on collision with that energy in the centre-of-mass frame, by interpolating each method's energies.", "values": [{"energy_eV": 1, "distance_Å": {"r²SCAN": 1.409, "LDA": 1.333, "PBE0": 1.463, "ωB97M-V": 1.507, "MP2": 1.301, "CCSD(T)": 1.457, "ZBL": 2.571, "Kr–C": 2.389, "Molière": 2.416}, "formulas'_errors_in_%_of_r²SCAN's_distance": {"ZBL": 82.5, "Kr–C": 69.5, "Molière": 71.5}, "of_the_methods_but_Hartree–Fock": {"spread_in_%_of_r²SCAN's_distance": 14.6, "against_ZBL": "all stop the atoms closer together"}}, {"energy_eV": 3, "distance_Å": {"r²SCAN": 1.357, "LDA": 1.298, "PBE0": 1.392, "ωB97M-V": 1.418, "MP2": 1.274, "CCSD(T)": 1.392, "ZBL": 2.123, "Kr–C": 2.042, "Molière": 2.091}, "formulas'_errors_in_%_of_r²SCAN's_distance": {"ZBL": 56.5, "Kr–C": 50.5, "Molière": 54.1}, "of_the_methods_but_Hartree–Fock": {"spread_in_%_of_r²SCAN's_distance": 10.7, "against_ZBL": "all stop the atoms closer together"}}, {"energy_eV": 10, "distance_Å": {"r²SCAN": 1.247, "LDA": 1.212, "PBE0": 1.262, "ωB97M-V": 1.274, "Hartree–Fock": 1.509, "MP2": 1.202, "CCSD(T)": 1.266, "ZBL": 1.687, "Kr–C": 1.674, "Molière": 1.742}, "formulas'_errors_in_%_of_r²SCAN's_distance": {"ZBL": 35.3, "Kr–C": 34.2, "Molière": 39.7}, "of_the_methods_but_Hartree–Fock": {"spread_in_%_of_r²SCAN's_distance": 5.7, "against_ZBL": "all stop the atoms closer together"}}, {"energy_eV": 30, "distance_Å": {"r²SCAN": 1.094, "LDA": 1.077, "PBE0": 1.1, "ωB97M-V": 1.105, "Hartree–Fock": 1.159, "MP2": 1.078, "CCSD(T)": 1.103, "ZBL": 1.341, "Kr–C": 1.353, "Molière": 1.433}, "formulas'_errors_in_%_of_r²SCAN's_distance": {"ZBL": 22.5, "Kr–C": 23.6, "Molière": 31.0}, "of_the_methods_but_Hartree–Fock": {"spread_in_%_of_r²SCAN's_distance": 2.5, "against_ZBL": "all stop the atoms closer together"}}, {"energy_eV": 100, "distance_Å": {"r²SCAN": 0.883, "LDA": 0.876, "PBE0": 0.884, "ωB97M-V": 0.886, "Hartree–Fock": 0.898, "MP2": 0.879, "CCSD(T)": 0.885, "ZBL": 1.01, "Kr–C": 1.027, "Molière": 1.109}, "formulas'_errors_in_%_of_r²SCAN's_distance": {"ZBL": 14.5, "Kr–C": 16.3, "Molière": 25.7}, "of_the_methods_but_Hartree–Fock": {"spread_in_%_of_r²SCAN's_distance": 1.1, "against_ZBL": "all stop the atoms closer together"}}, {"energy_eV": 300, "distance_Å": {"r²SCAN": 0.691, "LDA": 0.688, "PBE0": 0.691, "ωB97M-V": 0.691, "Hartree–Fock": 0.694, "MP2": 0.69, "CCSD(T)": 0.691, "ZBL": 0.751, "Kr–C": 0.764, "Molière": 0.833}, "formulas'_errors_in_%_of_r²SCAN's_distance": {"ZBL": 8.7, "Kr–C": 10.7, "Molière": 20.6}, "of_the_methods_but_Hartree–Fock": {"spread_in_%_of_r²SCAN's_distance": 0.5, "against_ZBL": "all stop the atoms closer together"}}, {"energy_eV": 1000, "distance_Å": {"r²SCAN": 0.507, "LDA": 0.506, "PBE0": 0.507, "ωB97M-V": 0.507, "Hartree–Fock": 0.508, "MP2": 0.507, "CCSD(T)": 0.507, "ZBL": 0.514, "Kr–C": 0.524, "Molière": 0.56}, "formulas'_errors_in_%_of_r²SCAN's_distance": {"ZBL": 1.5, "Kr–C": 3.5, "Molière": 10.5}, "of_the_methods_but_Hartree–Fock": {"spread_in_%_of_r²SCAN's_distance": 0.3, "against_ZBL": "all stop the atoms closer together"}}, {"energy_eV": 3000, "distance_Å": {"r²SCAN": 0.3403, "LDA": 0.3398, "PBE0": 0.3402, "ωB97M-V": 0.3404, "Hartree–Fock": 0.3405, "MP2": 0.3403, "CCSD(T)": 0.3404, "ZBL": 0.3439, "Kr–C": 0.3495, "Molière": 0.3573}, "formulas'_errors_in_%_of_r²SCAN's_distance": {"ZBL": 1.0, "Kr–C": 2.7, "Molière": 5.0}, "of_the_methods_but_Hartree–Fock": {"spread_in_%_of_r²SCAN's_distance": 0.2, "against_ZBL": "all stop the atoms closer together"}}]}, "momentum_transfer_cross_section": {"about": "The classical scattering integral of 1 − cos θ over the impact area, at that energy in the centre-of-mass frame, by our own quadrature. A calculated curve counts only where it's positive, so the pair's attraction is left out. The nuclear stopping is the energy that the moving atom loses to one at rest, integrated over the impact area, and so is that area times half its loss in a head-on collision. It's for the elements' mean masses, and leaves out electronic stopping.", "values": [{"energy_eV": 100, "area_Å²": {"r²SCAN": 2.85, "LDA": 2.8, "PBE0": 2.86, "ωB97M-V": 2.87, "MP2": 2.83, "CCSD(T)": 2.87, "ZBL": 3.82, "Kr–C": 3.95, "Molière": 4.55}, "formulas'_errors_in_%_of_r²SCAN's_area": {"ZBL": 34.1, "Kr–C": 38.5, "Molière": 59.6}, "nuclear_stopping": {"Sc on Co": {"energy_in_the_laboratory_eV": 176, "eV_Å²": {"r²SCAN": 247.0, "ZBL": 331.0}}, "Co on Sc": {"energy_in_the_laboratory_eV": 231, "eV_Å²": {"r²SCAN": 323.0, "ZBL": 434.0}}}}, {"energy_eV": 300, "area_Å²": {"r²SCAN": 1.79, "LDA": 1.77, "PBE0": 1.79, "ωB97M-V": 1.79, "MP2": 1.79, "CCSD(T)": 1.79, "ZBL": 2.18, "Kr–C": 2.27, "Molière": 2.68}, "formulas'_errors_in_%_of_r²SCAN's_area": {"ZBL": 22.2, "Kr–C": 26.8, "Molière": 50.1}, "nuclear_stopping": {"Sc on Co": {"energy_in_the_laboratory_eV": 529, "eV_Å²": {"r²SCAN": 464.0, "ZBL": 567.0}}, "Co on Sc": {"energy_in_the_laboratory_eV": 693, "eV_Å²": {"r²SCAN": 608.0, "ZBL": 743.0}}}}, {"energy_eV": 1000, "area_Å²": {"r²SCAN": 0.992, "LDA": 0.988, "PBE0": 0.991, "ωB97M-V": 0.992, "MP2": 0.993, "CCSD(T)": 0.992, "ZBL": 1.07, "Kr–C": 1.12, "Molière": 1.31}, "formulas'_errors_in_%_of_r²SCAN's_area": {"ZBL": 8.2, "Kr–C": 12.5, "Molière": 31.7}, "nuclear_stopping": {"Sc on Co": {"energy_in_the_laboratory_eV": 1763, "eV_Å²": {"r²SCAN": 858.0, "ZBL": 928.0}}, "Co on Sc": {"energy_in_the_laboratory_eV": 2311, "eV_Å²": {"r²SCAN": 1120.0, "ZBL": 1220.0}}}}, {"energy_eV": 3000, "area_Å²": {"r²SCAN": 0.496, "LDA": 0.495, "PBE0": 0.496, "ωB97M-V": 0.497, "MP2": 0.497, "CCSD(T)": 0.497, "ZBL": 0.506, "Kr–C": 0.525, "Molière": 0.576}, "formulas'_errors_in_%_of_r²SCAN's_area": {"ZBL": 1.9, "Kr–C": 5.8, "Molière": 16.0}, "nuclear_stopping": {"Sc on Co": {"energy_in_the_laboratory_eV": 5288, "eV_Å²": {"r²SCAN": 1290.0, "ZBL": 1310.0}}, "Co on Sc": {"energy_in_the_laboratory_eV": 6933, "eV_Å²": {"r²SCAN": 1690.0, "ZBL": 1720.0}}}}]}, "electronic_states": {"about": "In r²SCAN. The screening is the energy as a share of the bare nuclei's repulsion. The spin is the excess of electrons with one spin over those with the other, or 2S. Where S² is well over S(S + 1), the determinant mixes several spin states, and its spin needn't be the true ground state's. Other methods' spins are given where their lowest configuration's differs. A dipole is positive if the second atom's end is. The next configuration's energy is over the lowest's, and is given only where one that was run lies within 1 eV. It has to differ in its numbers of σ, π, δ or φ electrons, or of doubly filled orbitals.", "values": [{"distance_Å": 0.2, "screening": 0.259, "electrons": "21 σ, 21 π, 6 δ", "spin": 4, "S²": 6.02, "highest_filled_level_eV": -2.15, "dipole_D": 1.5, "next_configuration_eV": 0.73, "starts_tried": 16}, {"distance_Å": 0.25, "screening": 0.199, "electrons": "20 σ, 24 π, 4 δ", "spin": 0, "S²": 0.0, "highest_filled_level_eV": -5.55, "dipole_D": -3.16, "starts_tried": 8}, {"distance_Å": 0.3, "screening": 0.153, "electrons": "20 σ, 24 π, 4 δ", "spin": 0, "S²": 0.0, "highest_filled_level_eV": -5.4, "dipole_D": -3.37, "starts_tried": 8}, {"distance_Å": 0.35, "screening": 0.12, "electrons": "20 σ, 24 π, 4 δ", "spin": 0, "S²": 0.0, "highest_filled_level_eV": -4.98, "dipole_D": -3.52, "next_configuration_eV": 0.69, "starts_tried": 8}, {"distance_Å": 0.4, "screening": 0.096, "electrons": "21 σ, 23 π, 4 δ", "spin": 2, "S²": 2.01, "highest_filled_level_eV": -4.82, "dipole_D": 0.75, "next_configuration_eV": 0.27, "starts_tried": 16}, {"distance_Å": 0.45, "screening": 0.0788, "electrons": "22 σ, 22 π, 4 δ", "spin": 2, "S²": 2.15, "highest_filled_level_eV": -4.09, "dipole_D": -0.27, "spin_in_other_methods": {"Hartree–Fock": 4}, "next_configuration_eV": 0.3, "starts_tried": 18}, {"distance_Å": 0.5, "screening": 0.064, "electrons": "22 σ, 22 π, 4 δ", "spin": 2, "S²": 2.06, "highest_filled_level_eV": -3.86, "dipole_D": -4.46, "next_configuration_eV": 0.14, "starts_tried": 17}, {"distance_Å": 0.6, "screening": 0.0393, "electrons": "24 σ, 20 π, 4 δ", "spin": 0, "S²": 0.0, "highest_filled_level_eV": -3.13, "dipole_D": 2.47, "next_configuration_eV": 0.74, "starts_tried": 9}, {"distance_Å": 0.7, "screening": 0.0243, "electrons": "24 σ, 20 π, 4 δ", "spin": 0, "S²": 0.0, "highest_filled_level_eV": -3.98, "dipole_D": -1.03, "starts_tried": 9}, {"distance_Å": 0.8, "screening": 0.0155, "electrons": "24 σ, 20 π, 4 δ", "spin": 0, "S²": 0.0, "highest_filled_level_eV": -4.04, "dipole_D": -2.46, "starts_tried": 8}, {"distance_Å": 0.9, "screening": 0.01, "electrons": "24 σ, 20 π, 4 δ", "spin": 0, "S²": 0.0, "highest_filled_level_eV": -3.9, "dipole_D": -3.18, "starts_tried": 8}, {"distance_Å": 1.0, "screening": 0.00642, "electrons": "24 σ, 20 π, 4 δ", "spin": 0, "S²": 0.0, "highest_filled_level_eV": -3.78, "dipole_D": -3.5, "starts_tried": 8}, {"distance_Å": 1.1, "screening": 0.0039, "electrons": "24 σ, 20 π, 4 δ", "spin": 0, "S²": 0.0, "highest_filled_level_eV": -3.72, "dipole_D": -3.53, "starts_tried": 8}, {"distance_Å": 1.2, "screening": 0.00214, "electrons": "24 σ, 20 π, 4 δ", "spin": 0, "S²": 0.0, "highest_filled_level_eV": -3.71, "dipole_D": -3.37, "starts_tried": 8}, {"distance_Å": 1.3, "screening": 0.000969, "electrons": "24 σ, 20 π, 4 δ", "spin": 0, "S²": 0.0, "highest_filled_level_eV": -3.75, "dipole_D": -3.17, "starts_tried": 12}, {"distance_Å": 1.4, "screening": 0.000223, "electrons": "24 σ, 20 π, 4 δ", "spin": 0, "S²": 0.01, "highest_filled_level_eV": -3.81, "dipole_D": -2.97, "starts_tried": 12}, {"distance_Å": 1.5, "screening": -0.000224, "electrons": "24 σ, 20 π, 4 δ", "spin": 0, "S²": 0.01, "highest_filled_level_eV": -3.91, "dipole_D": -2.87, "starts_tried": 15}, {"distance_Å": 1.6, "screening": -0.000474, "electrons": "24 σ, 20 π, 4 δ", "spin": 0, "S²": 0.0, "highest_filled_level_eV": -4.03, "dipole_D": -2.83, "spin_in_other_methods": {"Hartree–Fock": 2}, "starts_tried": 15}]}, "convergence_with_the_basis": [{"distance_Å": 0.35, "r²SCAN_eV": {"double_zeta": 2830.4, "triple_zeta": 2787.9, "quadruple_zeta": 2786.0}, "triple_over_quadruple_in_%": 0.1}, {"distance_Å": 0.7, "r²SCAN_eV": {"double_zeta": 290.7, "triple_zeta": 283.4, "quadruple_zeta": 283.0}, "triple_over_quadruple_in_%": 0.1}, {"distance_Å": 1.1, "r²SCAN_eV": {"double_zeta": 30.66, "triple_zeta": 28.96, "quadruple_zeta": 28.86}, "triple_over_quadruple_in_%": 0.3}, {"distance_Å": 1.4, "r²SCAN_eV": {"double_zeta": 1.733, "triple_zeta": 1.302, "quadruple_zeta": 1.29}, "triple_over_quadruple_in_%": 0.9}], "against_VASP": {"about": "How close VASP's PAW files can come. These are other runs than those above: r²SCAN without spin and with Fermi smearing of 0.3 eV, for the pair and its atoms, so that both codes treat spin and occupations alike. The values are free energies. VASP had its PBE-made files, a cubic box of 11 Å and the stated cutoff. Its error is against PySCF with all electrons, and includes those of its frozen cores, its overlapping spheres, its cutoff and its box, and that of PySCF's basis. The box's reached 3.5% in tests with Cs, at 3 eV. VASP's error is given as a percentage only where the all-electron repulsion is over 3 eV. A null is a run that didn't converge or finish, as VASP's may not where its spheres overlap far.", "values": [{"distance_Å": 0.8, "all_electrons_eV": 156.3, "VASP_eV": {"Sc and Co at 400 eV": 12.42, "Sc_sv and Co_pv at 400 eV": 364.6, "Sc_sv_GW and Co_sv_GW at 900 eV": 232.6}, "error_in_%": {"Sc and Co at 400 eV": -92.1, "Sc_sv and Co_pv at 400 eV": 133.2, "Sc_sv_GW and Co_sv_GW at 900 eV": 48.8}}, {"distance_Å": 0.9, "all_electrons_eV": 89.48, "VASP_eV": {"Sc and Co at 400 eV": 3.084, "Sc_sv and Co_pv at 400 eV": 212.9, "Sc_sv_GW and Co_sv_GW at 900 eV": 125.3}, "error_in_%": {"Sc and Co at 400 eV": -96.6, "Sc_sv and Co_pv at 400 eV": 137.9, "Sc_sv_GW and Co_sv_GW at 900 eV": 40.1}}, {"distance_Å": 1.0, "all_electrons_eV": 50.92, "VASP_eV": {"Sc and Co at 400 eV": -2.272, "Sc_sv and Co_pv at 400 eV": 117.6, "Sc_sv_GW and Co_sv_GW at 900 eV": 65.58}, "error_in_%": {"Sc and Co at 400 eV": -104.5, "Sc_sv and Co_pv at 400 eV": 131.0, "Sc_sv_GW and Co_sv_GW at 900 eV": 28.8}}, {"distance_Å": 1.1, "all_electrons_eV": 27.41, "VASP_eV": {"Sc and Co at 400 eV": -3.701, "Sc_sv and Co_pv at 400 eV": 62.01, "Sc_sv_GW and Co_sv_GW at 900 eV": 32.96}, "error_in_%": {"Sc and Co at 400 eV": -113.5, "Sc_sv and Co_pv at 400 eV": 126.2, "Sc_sv_GW and Co_sv_GW at 900 eV": 20.2}}, {"distance_Å": 1.2, "all_electrons_eV": 13.03, "VASP_eV": {"Sc and Co at 400 eV": -3.645, "Sc_sv and Co_pv at 400 eV": 30.84, "Sc_sv_GW and Co_sv_GW at 900 eV": 15.02}, "error_in_%": {"Sc and Co at 400 eV": -128.0, "Sc_sv and Co_pv at 400 eV": 136.7, "Sc_sv_GW and Co_sv_GW at 900 eV": 15.3}}, {"distance_Å": 1.3, "all_electrons_eV": 4.529, "VASP_eV": {"Sc and Co at 400 eV": -3.533, "Sc_sv and Co_pv at 400 eV": 13.81, "Sc_sv_GW and Co_sv_GW at 900 eV": 5.165}, "error_in_%": {"Sc and Co at 400 eV": -178.0, "Sc_sv and Co_pv at 400 eV": 204.8, "Sc_sv_GW and Co_sv_GW at 900 eV": 14.0}}, {"distance_Å": 1.4, "all_electrons_eV": -0.25, "VASP_eV": {"Sc and Co at 400 eV": -3.821, "Sc_sv and Co_pv at 400 eV": 4.698, "Sc_sv_GW and Co_sv_GW at 900 eV": -0.073}}, {"distance_Å": 1.5, "all_electrons_eV": -2.765, "VASP_eV": {"Sc and Co at 400 eV": -4.336, "Sc_sv and Co_pv at 400 eV": -0.041, "Sc_sv_GW and Co_sv_GW at 900 eV": -2.708}}, {"distance_Å": 1.6, "all_electrons_eV": -3.962, "VASP_eV": {"Sc and Co at 400 eV": -4.721, "Sc_sv and Co_pv at 400 eV": -2.423, "Sc_sv_GW and Co_sv_GW at 900 eV": -3.922}}, {"distance_Å": 1.8, "all_electrons_eV": -4.51, "VASP_eV": {"Sc and Co at 400 eV": -4.796, "Sc_sv and Co_pv at 400 eV": -4.013, "Sc_sv_GW and Co_sv_GW at 900 eV": -4.47}}, {"distance_Å": 2.0, "all_electrons_eV": -4.162, "VASP_eV": {"Sc and Co at 400 eV": -4.323, "Sc_sv and Co_pv at 400 eV": -3.987, "Sc_sv_GW and Co_sv_GW at 900 eV": -4.124}}]}, "notes_on_the_results": {"doubts": ["At 1.1, 1.2, 1.3, 1.4, 1.5, 1.6 Å MP2 is over 1.5 eV and over 10% from CCSD(T), so its second order isn't enough there."]}, "run_times": ["a free atom's levels in PySCF, in r²SCAN and then Hartree–Fock, to choose its frozen core, 2 runs (1 atoms): 7 to 15 s each on 16 vCPUs (AMD EPYC).", "all-electron runs of a free atom in PySCF: a search of its configurations in r²SCAN, and then LDA, PBE0, ωB97M-V, Hartree–Fock, MP2 and CCSD(T), 2 runs (1 atoms): 108 to 148 s each on 16 vCPUs (AMD EPYC).", "all-electron runs of the pair at each distance in PySCF: a search of its configurations in r²SCAN, and then LDA, PBE0, ωB97M-V, Hartree–Fock, MP2 and CCSD(T) (2 atoms): 8,028 s on 32 vCPUs (Intel Xeon).", "a search of the pair's configurations, in all-electron Hartree–Fock in PySCF (2 atoms): 963 s on 16 vCPUs (AMD EPYC).", "all-electron runs of a free atom in PySCF, from each high-spin filling of its s and d orbitals: r²SCAN, LDA, PBE0, ωB97M-V, Hartree–Fock, MP2 and CCSD(T), 2 runs (1 atoms): 92 to 153 s each on 16 vCPUs (Intel Xeon).", "all-electron r²SCAN single points without spin in PySCF, of the pair and its atoms (2 atoms): 139 s on 16 vCPUs (AMD EPYC)."]}